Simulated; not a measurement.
{"title": "SnCl₄(g) + H* → SnCl₃* + HCl(g), at a surface Ge atom on H-covered Ge(110)", "sort": "exchange with a surface group", "process": "epitaxy on Ge from the vapour, or its doping, pretreatment or contamination", "equation": "SnCl₄(g) + H* → SnCl₃* + HCl(g)", "surface": "H-covered Ge(110): unreconstructed. Each dangling bond bears H. The site is a surface Ge atom. In the equation, * marks a group on the surface.", "molecules": ["tin tetrachloride"], "series": [{"series": "exchange with a surface group, as the reaction changes (crystal: Ge; face: (110); cover of the other sites: H; at a surface Ge atom)", "what_changes": "the reaction", "here": "SnCl₄(g) + H* → SnCl₃* + HCl(g)"}, {"series": "exchange with a surface group, as the crystal changes (reaction: SnCl₄(g) + H* → SnCl₃* + HCl(g); face: (110); cover of the other sites: H)", "what_changes": "the crystal", "here": "Ge, at a surface Ge atom"}, {"series": "exchange with a surface group, as the face changes (reaction: SnCl₄(g) + H* → SnCl₃* + HCl(g); crystal: Ge; cover of the other sites: H; at a surface Ge atom)", "what_changes": "the face", "here": "(110)"}], "method": {"slab": "The slab has 5 atomic layers, and was built at the bulk's r²SCAN+rVV10 lattice constants. Its lowest layer is held, as is the underside's ending of H. The top's reconstruction and cover were chosen, and weren't tested against others. For this record DFT relaxed all but the 24 held atoms of the slab's 84 (Ge₆₀H₂₄), in a periodic cell of 12.00 by 11.31 Å at 90° (1.36 nm²) that is 27.5 Å high.", "dft": "Plane-wave PAW DFT in our DFT code, with a cutoff of 510 eV (around which the plane waves fade out), a 2×2 mesh of k-points shifted from Γ by 0.5 and 0.5 of a step, Gaussian smearing of 0.02 eV and a dipole correction. Each gas is one molecule in a box, at the same cutoff. Structures were converged on r²SCAN+rVV10's own forces, to 0.03 eV/Å unless a doubt says otherwise, by our optimiser, in which a learned potential only chooses the next point. Each energy is then a single point with a search for lower electronic states, magnetic ones included. The values in HSE06-D3(BJ), rev-vdW-DF2 and RPBE are such single points on r²SCAN+rVV10's structures, and not those methods' own minima or saddles. RPBE has no dispersion term, so can put a state that dispersion binds, as it does a large adsorbed molecule, far too high.", "search": "Paths were searched with the potential PET-MAD (PET-MAD-S 1.6, learned from r²SCAN without spin), with D3(BJ) added. From 1 choice of reacting atoms it relaxed 102 poses with the bonds half made, tried to climb from 8 of them to saddles, and drove the bonds from 10 other starts, and found 17 paths, repeats included. 2 of the lowest paths were then tried in DFT. The record gives one that runs downhill from the gas if there is one, and otherwise the lowest, preferring those without side reactions. Each saddle has a negative curvature in DFT, and was followed down on both sides. A lower path, or another reaction altogether, may exist. Any barrier between the gas and the path's start wasn't searched for in DFT.", "clusters": "A value “on a cluster” is the slab's in HSE06-D3(BJ), plus the named method's less HSE06-D3(BJ)'s on H10Cl4Ge4Sn, which is cut from each structure around the reacting atoms, with H on its 7 cut bonds. A gas is its own cluster. Those runs are our DFT code's, all-electron and scalar-relativistic, with the functionals in x2c-TZVPPall with added diffuse functions, and with no counterpoise correction. Whatever the cluster leaves out, such as most of a molecule's binding by dispersion, stays the hybrid's. As a test of the cut, the change from r²SCAN+rVV10 to HSE06-D3(BJ) in the barrier differs by 0.06 eV between cluster and slab, or 4% of that value.", "zero_point_terms": "They are harmonic, from the vibrations of 12 atoms at and around the reacting bonds, with all the others held. Each is for r²SCAN+rVV10's own states, and needn't suit a method whose value is between others.", "warnings": "The optimiser's points go through the program's interface for dynamics, which can warn of a trajectory's energy whenever the search jumps to an unrelated structure. A real change of electronic state at a given structure shows against its single point, and is then listed as a doubt."}, "known_errors": ["This sort of step hasn't been checked against measurements. Where 17 of our saddles' energies from the gas were set against experiments, mostly for small molecules on silicon and metals, r²SCAN+rVV10 was off by 0.38 eV on average (70% of their mean size), and too low in 16. On the same structures the error was 0.30 eV (55%) in rev-vdW-DF2, 0.28 eV (51%) in RPBE.", "In 94 random steps of this kind, a second search with two to four times the tries found a path more than 0.1 eV lower, or one with no barrier, in 6, where barriers averaged 1.0 eV. Six slower ones hadn't ended, and neither search can find a mechanism that wasn't among its routes.", "On our structures, mostly of non-metals, VASP's single points repeated 133 of r²SCAN+rVV10's barriers to 0.008 eV on average (1% of their mean size), and 159 reaction energies to 0.012 eV (1%). A finer k-mesh moved such values by under 0.01 eV on average (under 1%), and by 0.17 eV at most.", "Energies are electronic ones, extrapolated to no smearing, with no zero-point, thermal or entropy terms and no spin–orbit coupling. They hold for this slab and coverage, and the slab's size wasn't varied for this case."], "reacting_bonds": {"site_and_mechanism": "the two bonds swap partners", "bonds_to_form": ["Sn85–Ge8", "Cl86–H83"], "bonds_to_break": ["Sn85–Cl86", "Ge8–H83"]}, "outcome": "One saddle was found on the path.", "values": [{"quantity": "barrier", "definition": "The energy of the saddle less that of the adsorbed complex. The path itself starts 0.10 eV above the latter, and no barrier between those two was calculated.", "eV": {"r²SCAN+rVV10": 1.49, "HSE06-D3(BJ)": 1.54, "rev-vdW-DF2": 1.36, "RPBE": 1.86, "ωB97M-V on a cluster": 1.89}, "agreement": "The slab's 3 methods with dispersion span 0.18 eV, or 12% of r²SCAN+rVV10's value.", "zero_point_term_to_add_eV": {"r²SCAN+rVV10": -0.11}}, {"quantity": "saddle's energy from the gas", "definition": "The energy of the saddle less that of the reactants apart. It's negative where the saddle lies below the gas's level.", "eV": {"r²SCAN+rVV10": 1.15, "HSE06-D3(BJ)": 1.05, "rev-vdW-DF2": 1.04, "RPBE": 2.06, "ωB97M-V on a cluster": 1.43}, "agreement": "The slab's 3 methods with dispersion agree on the sign, and span 0.11 eV, or 10% of r²SCAN+rVV10's value. RPBE, without dispersion, has the same sign as r²SCAN+rVV10.", "zero_point_term_to_add_eV": {"r²SCAN+rVV10": -0.1}}, {"quantity": "reverse barrier", "definition": "The energy of the saddle less that of the path's end.", "eV": {"r²SCAN+rVV10": 1.71, "HSE06-D3(BJ)": 1.91, "rev-vdW-DF2": 1.7, "RPBE": 1.93, "ωB97M-V on a cluster": 2.12}, "agreement": "The slab's 3 methods with dispersion span 0.21 eV, or 12% of r²SCAN+rVV10's value.", "zero_point_term_to_add_eV": {"r²SCAN+rVV10": -0.1}}, {"quantity": "largest rise", "definition": "Each method's own largest rise from one state to a later one, between the reactants and the products, among the states that it calculated. In r²SCAN+rVV10 it's from the adsorbed complex to the saddle.", "eV": {"r²SCAN+rVV10": 1.49, "HSE06-D3(BJ)": 1.54, "rev-vdW-DF2": 1.36, "RPBE": 2.06, "ωB97M-V on a cluster": 1.89}, "agreement": "The slab's 3 methods with dispersion span 0.18 eV, or 12% of r²SCAN+rVV10's value.", "zero_point_term_to_add_eV": {"r²SCAN+rVV10": -0.11}}, {"quantity": "adsorption energy", "definition": "The energy of the adsorbed complex less that of the reactants apart. It's negative where the gas binds, before it reacts. Only places near the reacting sites were searched.", "eV": {"r²SCAN+rVV10": -0.34, "HSE06-D3(BJ)": -0.5, "rev-vdW-DF2": -0.32, "RPBE": 0.2, "ωB97M-V on a cluster": -0.46}, "agreement": "The slab's 3 methods with dispersion agree on the sign, and span 0.18 eV, or 53% of r²SCAN+rVV10's value. RPBE, without dispersion, has the opposite sign to r²SCAN+rVV10.", "zero_point_term_to_add_eV": {"r²SCAN+rVV10": 0.01}}, {"quantity": "reaction energy", "definition": "The energy of the products apart less that of the reactants apart. It's negative where the step releases energy. The surface after was relaxed from this path's end, and may not be in its lowest form.", "eV": {"r²SCAN+rVV10": -0.29, "HSE06-D3(BJ)": -0.58, "rev-vdW-DF2": -0.4, "RPBE": 0.12, "ωB97M-V on a cluster": -0.44}, "agreement": "The slab's 3 methods with dispersion agree on the sign, and span 0.29 eV, or 100% of r²SCAN+rVV10's value. RPBE, without dispersion, has the opposite sign to r²SCAN+rVV10.", "zero_point_term_to_add_eV": {"r²SCAN+rVV10": -0.03}}, {"quantity": "reaction energy to the lowest product found", "definition": "The same equation's energy, to the lowest product of a separate search over sites and conformers, which a learned potential proposed and DFT relaxed. No path to that product was calculated. This case's series take this value. In it Ge8 is bonded to Ge5, Ge4, Ge20 and Sn85; Sn85 is bonded to Cl88, Cl89, Cl87 and Ge8.", "eV": {"r²SCAN+rVV10": -0.37, "HSE06-D3(BJ)": -0.63, "rev-vdW-DF2": -0.46, "RPBE": 0.11}, "agreement": "The slab's 3 methods with dispersion agree on the sign, and span 0.26 eV, or 70% of r²SCAN+rVV10's value. RPBE, without dispersion, has the opposite sign to r²SCAN+rVV10."}, {"quantity": "reaction energy before anything leaves", "definition": "The energy of the path's end less that of the reactants apart.", "eV": {"r²SCAN+rVV10": -0.56, "HSE06-D3(BJ)": -0.86, "rev-vdW-DF2": -0.66, "RPBE": 0.13, "ωB97M-V on a cluster": -0.69}, "agreement": "The slab's 3 methods with dispersion agree on the sign, and span 0.30 eV, or 54% of r²SCAN+rVV10's value. RPBE, without dispersion, has the opposite sign to r²SCAN+rVV10.", "zero_point_term_to_add_eV": {"r²SCAN+rVV10": 0.0}}, {"quantity": "desorption energy of what leaves", "definition": "The energy of the products apart less that of the path's end. It includes the surface's relaxation afterwards, and no barrier to it was searched for.", "eV": {"r²SCAN+rVV10": 0.27, "HSE06-D3(BJ)": 0.28, "rev-vdW-DF2": 0.26, "RPBE": -0.01, "ωB97M-V on a cluster": 0.25}, "agreement": "The slab's 3 methods with dispersion agree on the sign, and span 0.02 eV, or 7% of r²SCAN+rVV10's value.", "zero_point_term_to_add_eV": {"r²SCAN+rVV10": -0.04}}], "rate_constants": {"about": "log₁₀ of rates in s⁻¹ over one saddle at one site, by harmonic transition-state theory. Each takes its method's energies, and r²SCAN+rVV10's quantum vibrations of the atoms that the zero-point terms cover, with those under 50 cm⁻¹ raised to that. The spread is that of the methods with dispersion. It isn't the whole error, since tunnelling, other paths, anharmonic motion and the other atoms' entropy are left out. None is given where a barrier is too low for the theory, or from a molecule that the method binds by under 3kT. They haven't been checked against measurements, and aren't rates of growth or etching.", "tables": [{"of": "From the gas over the saddle. It's for a free site and an ideal gas at 1 Torr, and holds while adsorbed molecules mostly desorb again. None is given where they would mostly fill the site.", "rates": [{"celsius": 300, "log10_per_second": {"r²SCAN+rVV10": -8.2, "HSE06-D3(BJ)": -7.3, "rev-vdW-DF2": -7.2, "RPBE": -16.2, "ωB97M-V on a cluster": -10.7}, "spread_in_decades": 3.5}, {"celsius": 400, "log10_per_second": {"r²SCAN+rVV10": -6.6, "HSE06-D3(BJ)": -5.8, "rev-vdW-DF2": -5.8, "RPBE": -13.4, "ωB97M-V on a cluster": -8.7}, "spread_in_decades": 2.9}, {"celsius": 500, "log10_per_second": {"r²SCAN+rVV10": -5.5, "HSE06-D3(BJ)": -4.8, "rev-vdW-DF2": -4.7, "RPBE": -11.4, "ωB97M-V on a cluster": -7.3}, "spread_in_decades": 2.6}]}, {"of": "From the adsorbed complex over the saddle. The molecule can desorb instead, so this doesn't rank gases by how readily they react.", "rates": [{"celsius": 300, "log10_per_second": {"r²SCAN+rVV10": 0.6, "HSE06-D3(BJ)": 0.1, "rev-vdW-DF2": 1.7, "RPBE": null, "ωB97M-V on a cluster": -3.0}, "spread_in_decades": 4.7}, {"celsius": 400, "log10_per_second": {"r²SCAN+rVV10": 2.4, "HSE06-D3(BJ)": 2.0, "rev-vdW-DF2": 3.4, "RPBE": null, "ωB97M-V on a cluster": -0.6}, "spread_in_decades": 4.0}, {"celsius": 500, "log10_per_second": {"r²SCAN+rVV10": 3.8, "HSE06-D3(BJ)": 3.5, "rev-vdW-DF2": 4.6, "RPBE": null, "ωB97M-V on a cluster": 1.2}, "spread_in_decades": 3.4}]}, {"of": "Backwards from the path's end over the saddle. The molecule can desorb instead, so this doesn't rank gases by how readily they react.", "rates": [{"celsius": 300, "log10_per_second": {"r²SCAN+rVV10": -2.5, "HSE06-D3(BJ)": -4.2, "rev-vdW-DF2": -2.4, "RPBE": null, "ωB97M-V on a cluster": -6.1}, "spread_in_decades": 3.7}, {"celsius": 400, "log10_per_second": {"r²SCAN+rVV10": -0.4, "HSE06-D3(BJ)": -1.9, "rev-vdW-DF2": -0.3, "RPBE": null, "ωB97M-V on a cluster": -3.5}, "spread_in_decades": 3.2}, {"celsius": 500, "log10_per_second": {"r²SCAN+rVV10": 1.2, "HSE06-D3(BJ)": -0.1, "rev-vdW-DF2": 1.3, "RPBE": null, "ωB97M-V on a cluster": -1.5}, "spread_in_decades": 2.8}]}]}, "states": {"about": "All of these are r²SCAN+rVV10's, unless a key names another method. An atom's number is its place in the cell, and a bonded neighbour is any atom within about 1.3 times the sum of the covalent radii, which at a saddle can be a mere contact. Energies count from the surface before the step, with any arriving gas far away. An imaginary wavenumber is from DFT's curvature along a direction that the optimiser's model gave, so its size is a lower limit. Stiff vibrations are the harmonic ones above 1300 cm⁻¹, of the atoms around the reacting bonds alone. Bader's charges are left out where their basins were doubtful, and on a slab with covalent bonds between like atoms, where their signs can mislead. Löwdin's are on another scale, and are too positive by the electrons that their orbitals miss, as their mean shows. A slab's gap and edges are those of the whole thin slab at its k-points, surface states and underside included, so they aren't the material's own. Those points omit Γ, so they can overstate even the slab's gap, and serve only to compare states. Where a molecule has no bound empty level, its LUMO is a state of its box. The dipole is the whole cell's, and is positive where its positive end is on top.", "in_order": [{"state": "the surface before the step", "is": "a minimum", "lengths_Å": {"Ge8–H83": 1.54}, "stiff_vibrations_per_cm": [2039, 2039, 2045], "bonded_neighbours_Å": {"Ge8": "H83 1.54, Ge5 2.43, Ge4 2.43, Ge20 2.44", "H83": "Ge8 1.54"}, "loewdin_charges_e": {"Ge8": 0.09, "H83": -0.02, "mean of all atoms": 0.03}, "gap_eV": {"r²SCAN+rVV10": 2.12, "HSE06-D3(BJ)": 2.48}, "band_edges_from_the_vacuum_eV": {"r²SCAN+rVV10": {"highest_filled": -4.96, "lowest_empty": -2.84}, "HSE06-D3(BJ)": {"highest_filled": -5.13, "lowest_empty": -2.65}}, "dipole_e_Å": 0.01}, {"state": "the arriving gas", "is": "a molecule of SnCl₄", "lengths_Å": {"Sn85–Cl86": 2.29}, "bonded_neighbours_Å": {"Sn85": "Cl86 2.29, Cl89 2.30, Cl87 2.30, Cl88 2.30", "Cl86": "Sn85 2.29"}, "loewdin_charges_e": {"Sn85": 1.33, "Cl86": -0.27, "mean of all atoms": 0.05}, "homo_lumo_gap_eV": {"r²SCAN+rVV10": 4.75, "HSE06-D3(BJ)": 5.72}}, {"state": "the adsorbed complex", "is": "a minimum off the path, the lowest that was found with the gas whole, which may lie at another site", "energy_eV": -0.34, "lengths_Å": {"Sn85–Cl86": 2.3, "Sn85–H83": 3.19, "Sn85–Ge8": 4.38}, "stiff_vibrations_per_cm": [2040, 2052, 2055], "bonded_neighbours_Å": {"Ge8": "H83 1.54, Ge5 2.43, Ge4 2.43, Ge20 2.44", "H83": "Ge8 1.54", "Sn85": "Cl88 2.30, Cl87 2.30, Cl86 2.30, Cl89 2.30", "Cl86": "Sn85 2.30"}, "loewdin_charges_e": {"Ge8": 0.09, "H83": -0.05, "Sn85": 1.31, "Cl86": -0.26, "mean of all atoms": 0.03}, "gap_eV": {"r²SCAN+rVV10": 1.01, "HSE06-D3(BJ)": 1.48}, "dipole_e_Å": -0.02}, {"state": "the path's start", "is": "a minimum", "energy_eV": -0.24, "lengths_Å": {"Sn85–Ge8": 5.01, "Cl86–H83": 2.98, "Sn85–Cl86": 2.3, "Ge8–H83": 1.54}}, {"state": "the saddle", "is": "a saddle", "energy_eV": 1.15, "lengths_Å": {"Sn85–Ge8": 2.83, "Cl86–H83": 1.78, "Sn85–Cl86": 2.62, "Ge8–H83": 1.76}, "angles_deg": {"Cl86–Sn85–Ge8": 81, "H83–Ge8–Sn85": 53, "Sn85–Cl86–H83": 58, "Ge8–H83–Cl86": 169}, "imaginary_wavenumber_per_cm": 704, "stiff_vibrations_per_cm": [2090, 2090], "bonded_neighbours_Å": {"Ge8": "H83 1.76, Ge5 2.45, Ge4 2.45, Ge20 2.55, Sn85 2.83", "H83": "Ge8 1.76", "Sn85": "Cl88 2.33, Cl87 2.33, Cl89 2.39, Cl86 2.62, Ge8 2.83", "Cl86": "Sn85 2.62"}, "loewdin_charges_e": {"Ge8": -0.1, "H83": 0.11, "Sn85": 1.17, "Cl86": -0.32, "mean of all atoms": 0.03}, "gap_eV": {"r²SCAN+rVV10": 0.76, "HSE06-D3(BJ)": 1.1}, "dipole_e_Å": -0.71}, {"state": "the path's end", "is": "a minimum", "energy_eV": -0.56, "lengths_Å": {"Sn85–Ge8": 2.65, "Cl86–H83": 1.29, "Sn85–Cl86": 4.54, "Ge8–H83": 5.51}, "stiff_vibrations_per_cm": [2069, 2071, 2771], "bonded_neighbours_Å": {"Ge8": "Ge4 2.44, Ge5 2.44, Ge20 2.46, Sn85 2.65", "H83": "Cl86 1.29", "Sn85": "Cl87 2.34, Cl89 2.35, Cl88 2.37, Ge8 2.65", "Cl86": "H83 1.29"}, "loewdin_charges_e": {"Ge8": -0.05, "H83": 0.25, "Sn85": 0.99, "Cl86": -0.21, "mean of all atoms": 0.03}, "gap_eV": {"r²SCAN+rVV10": 1.82, "HSE06-D3(BJ)": 2.21}, "dipole_e_Å": -0.72}, {"state": "the surface after the step", "is": "a minimum", "lengths_Å": {"Sn85–Ge8": 2.65}, "stiff_vibrations_per_cm": [2069, 2070], "bonded_neighbours_Å": {"Ge8": "Ge4 2.44, Ge5 2.44, Ge20 2.46, Sn85 2.65", "Sn85": "Cl88 2.34, Cl87 2.34, Cl89 2.35, Ge8 2.65"}, "loewdin_charges_e": {"Ge8": -0.06, "Sn85": 1.0, "mean of all atoms": 0.03}, "gap_eV": {"r²SCAN+rVV10": 1.88, "HSE06-D3(BJ)": 2.27}, "band_edges_from_the_vacuum_eV": {"r²SCAN+rVV10": {"highest_filled": -5.89, "lowest_empty": -4.01}, "HSE06-D3(BJ)": {"highest_filled": -6.08, "lowest_empty": -3.81}}, "dipole_e_Å": -0.69}, {"state": "the leaving gas", "is": "a molecule of HCl", "lengths_Å": {"Cl86–H83": 1.28}, "stiff_vibrations_per_cm": [2970], "bonded_neighbours_Å": {"H83": "Cl86 1.28", "Cl86": "H83 1.28"}, "loewdin_charges_e": {"H83": 0.28, "Cl86": -0.19, "mean of all atoms": 0.05}, "homo_lumo_gap_eV": {"r²SCAN+rVV10": 7.77, "HSE06-D3(BJ)": 8.29}}]}, "structures": {"about": "Positions in Å of the reacting groups and the atoms that hold them, with the vacuum along +z. The slab is periodic in its plane, so two bonded atoms may be printed a cell apart. The minima and saddles are r²SCAN+rVV10's.", "the path's start": "Ge4 2.00 4.26 15.20; Ge5 6.00 4.26 15.20; Ge8 4.00 5.65 15.18; Ge20 4.00 7.07 13.21; H83 4.00 6.58 16.40; Sn85 3.91 6.45 20.12; Cl86 4.11 8.33 18.81; Cl87 5.59 6.45 21.68; Cl88 1.87 6.48 21.17; Cl89 4.07 4.55 18.85", "the saddle": "Ge4 1.93 4.21 15.16; Ge5 6.07 4.21 15.17; Ge8 4.00 5.51 15.27; Ge20 4.00 7.11 13.27; H83 4.00 6.91 16.35; Sn85 4.00 5.49 18.09; Cl86 4.00 8.07 17.69; Cl87 6.05 5.76 19.16; Cl88 1.95 5.76 19.16; Cl89 4.00 3.10 18.24", "the path's end": "Ge4 1.96 4.20 15.17; Ge5 6.04 4.20 15.17; Ge8 4.00 5.54 15.14; Ge20 4.00 7.12 13.25; H83 3.24 9.39 19.01; Sn85 4.04 6.23 17.69; Cl86 3.63 10.61 18.84; Cl87 5.86 7.31 18.69; Cl88 2.19 7.30 18.72; Cl89 4.01 4.15 18.77"}, "run_times": ["relaxations with the learned potential PET-MAD and D3(BJ) (84 atoms): 24 s on 8 vCPUs (AMD EPYC).", "search for the step's paths with the learned potential PET-MAD and D3(BJ) (89 atoms): 2,145 s on 16 vCPUs (AMD EPYC).", "r²SCAN+rVV10 relaxation in our DFT code, with the learned potential PET-MAD choosing the steps, 6 runs (84 to 89 atoms): 66 to 142 s each on 16 vCPUs (AMD EPYC, Intel Xeon).", "r²SCAN+rVV10 single point in our DFT code, with a search for lower electronic states, 9 runs (84 to 89 atoms): 109 to 302 s each on 16 vCPUs (AMD EPYC, AMD EPYC 9755).", "r²SCAN+rVV10 relaxation of a molecule in our DFT code, with the learned potential PET-MAD choosing the steps, 2 runs (2 to 5 atoms): 12 to 49 s each on 8 vCPUs (AMD EPYC, Intel Xeon).", "r²SCAN+rVV10 single point of a molecule in our DFT code, with a search for lower electronic states, 2 runs (2 to 5 atoms): 16 to 33 s each on 8 vCPUs (AMD EPYC, Intel Xeon).", "r²SCAN+rVV10 search for saddles and their ends in our DFT code, with the learned potential PET-MAD choosing the steps (89 atoms): 2,332 s on 16 vCPUs (Intel Xeon).", "search for the lowest product with the learned potential PET-MAD and D3(BJ) (89 atoms): 94 s on 16 vCPUs (Intel Xeon).", "rev-vdW-DF2 single point in our DFT code, with a search for lower electronic states, 2 runs (84 to 87 atoms): 66 to 82 s each on 16 vCPUs (AMD EPYC).", "RPBE single point in our DFT code, with a search for lower electronic states, 2 runs (84 to 87 atoms): 71 to 137 s each on 16 vCPUs (AMD EPYC, Intel Xeon).", "HSE06-D3(BJ) single point in our DFT code, with a search for lower electronic states (87 atoms): 33 s on one H100.", "ωB97M-V single point in our DFT code, with a search for lower electronic states (87 atoms): 69 s on one H100.", "rev-vdW-DF2 single point of a molecule in our DFT code, with a search for lower electronic states, 2 runs (2 to 5 atoms): 15 to 36 s each on 8 vCPUs (AMD EPYC, Intel Xeon).", "RPBE single point of a molecule in our DFT code, with a search for lower electronic states, 2 runs (2 to 5 atoms): 8 to 12 s each on 8 vCPUs (AMD EPYC, Intel Xeon).", "HSE06-D3(BJ) single point of a molecule in our DFT code, with a search for lower electronic states, 2 runs (2 to 5 atoms): 21 s each on 8 vCPUs (AMD EPYC, Intel Xeon).", "HSE06-D3(BJ) single point in our DFT code, with a search for lower electronic states (84 atoms): 19 s on one H200.", "rev-vdW-DF2 single points on 4 structures in our DFT code, with a search for lower electronic states (89 atoms): 903 s on 16 vCPUs (Intel Xeon).", "RPBE single points on 4 structures in our DFT code, with a search for lower electronic states (89 atoms): 397 s on 16 vCPUs (AMD EPYC).", "HSE06-D3(BJ) single points on 4 structures in our DFT code, with a search for lower electronic states (89 atoms): 3,288 s on 16 vCPUs (AMD EPYC).", "r²SCAN+rVV10 force constants by finite differences in our DFT code, 5 runs (84 to 89 atoms): 658 to 3,918 s each on 16 vCPUs (AMD EPYC, Intel Xeon).", "r²SCAN+rVV10 force constants by finite differences in our DFT code, 2 runs (2 to 5 atoms): 75 to 138 s each on 8 vCPUs (AMD EPYC, Intel Xeon).", "single points of a molecule or a capped cluster in HSE06-D3(BJ), ωB97M-V, r²SCAN+rVV10, in a triple-zeta basis, in our DFT code, 7 runs (2 to 19 atoms): 3 to 46 s each on 8 vCPUs (AMD EPYC, AMD EPYC 9755)."]}